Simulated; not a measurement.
{"formula": "TmVO3", "space_group": "Pnma", "property": "dielectric response", "method": {"name": "r²SCAN+U (U = 1 eV on V) finite displacements for the vibrations and the Born charges, by forces and Berry phases, and HSE06 perturbation theory for the electronic permittivity, at 0 K, in its magnetic order", "program": "our DFT code", "known_error": "In our tests of this method on magnetic insulators in which HSE06 gave a value, most of them with a U, the electronic permittivity was typically 5% from the measured one (12 crystals, whose mean errors reached 10%), and the static one typically 7% (15, many measured at room temperature, whose mean errors reached 21%), but no tested crystal had 4f in the core."}, "notes": ["Perturbation theory here doesn't take r²SCAN with spin, so the electronic permittivity is HSE06's, on the same structure.", "The indices and the reflectance, at normal incidence, hold well below the gap and above the vibrations, and the polarisability is by Clausius and Mossotti's relation. A single permittivity is a mean over directions, and the single index and the reflectance follow from the mean electronic permittivity. The principal indices are listed lowest first, and the birefringence is their spread.", "Tensors have x along a and y in the plane of a and b, and a Born tensor is that of the atom at its site's listed position, with a row for each direction of the field. An element's sites are numbered in the structure's order.", "The listed frequencies are harmonic, at Γ and transverse, with each degenerate set given once. Stability away from Γ wasn't calculated.", "The remaining notes are on the crystal's structure and ground state.", "Tm is calculated as trivalent, with its 4f electrons held in the core, so their moment and levels are left out. Its PAW file is pslibrary's, regenerated with an added f projector that was set by agreement with VASP.", "Tm's empty 4f level may really lie below the conduction band, and narrow the gap.", "In our tests on oxides, the gap in r²SCAN with a U missed measured ones by 0.5 eV on average, and was about as often too wide as too narrow.", "r²SCAN+U can choose the wrong magnetic order, or give one to a crystal that really has none."], "caution": "Some of these results are doubtful; see the notes after them.", "structure": {"cell": {"a": 5.566, "b": 7.488, "c": 5.223}, "sites": [["Tm", "4c", 0.0742, 0.25, 0.4745], ["V", "4a", 0, 0, 0], ["O", "4c", 0.4556, 0.25, 0.6237], ["O", "8d", 0.1991, 0.5622, 0.6826]], "relaxed_in": "r²SCAN+U (U = 1 eV on V)", "starting_structure": "a calculated one from the Materials Project"}, "values": {"static_permittivity": 18.3, "electronic_permittivity": 4.64, "ionic_permittivity": 13.7, "refractive_index": 2.15, "principal_refractive_indices": [2.127, 2.138, 2.193], "birefringence": 0.067, "reflectance_below_the_gap": 0.134, "electronic_polarisability_Å3_per_formula_unit": 7.12, "static_permittivity_tensor": [[17.4, 0, 0], [0, 21.0, 0], [0, 0, 16.5]], "electronic_permittivity_tensor": [[4.81, 0, 0], [0, 4.57, 0], [0, 0, 4.52]], "born_charges_e": [{"site": "Tm", "mean": 3.93, "tensor": [[4.14, 0, 0.33], [0, 3.67, 0], [0.01, 0, 3.97]]}, {"site": "V", "mean": 3.63, "tensor": [[3.92, 0.22, 0.36], [0.06, 3.83, -0.47], [0.68, 0.03, 3.13]]}, {"site": "O1", "mean": -2.56, "tensor": [[-1.99, 0, -0.29], [0, -3.45, 0], [-0.21, 0, -2.23]]}, {"site": "O2", "mean": -2.5, "tensor": [[-3.03, 0.3, 0.54], [0.28, -2.03, 0], [0.71, -0.14, -2.44]]}], "infrared_active_frequencies_cm-1": [113, 130, 156, 180, 198, 213, 275, 305, 317, 330, 334, 347, 362, 369, 383, 408, 415, 457, 487, 518, 523, 540, 540, 566, 569], "permittivity_that_each_adds": [0.01, 0.18, 2.66, 1.91, 0.01, 1.21, 0.59, 0.1, 1.28, 0.16, 0.07, 0.26, 0.0, 0.02, 1.41, 1.16, 0.54, 0.61, 0.37, 0.0, 0.01, 0.22, 0.37, 0.26, 0.28], "other_optical_frequencies_cm-1": [72, 104, 112, 114, 123, 135, 163, 173, 230, 254, 276, 282, 301, 332, 350, 361, 362, 373, 400, 440, 459, 461, 492, 497, 509, 523, 536, 541, 547, 665, 678, 702], "highest_polar_longitudinal_frequency_cm-1": 750}, "ground_state": {"method": "r²SCAN+U", "program": "our DFT code", "energy_above_hull_meV_per_atom": 0, "magnetic_order_without_4f_moments": "antiferromagnetic"}, "notes_on_the_results": {"notes": ["Of the 13.7 that the ions add to the mean permittivity, 2.66 comes from the vibration at 156 cm⁻¹ (kinetic energy 49% O, 27% Tm and 24% V), 1.91 from that at 180 cm⁻¹ (34% Tm, 34% O and 32% V) and 1.41 from that at 383 cm⁻¹ (50% V and 50% O). The lowest vibration that adds 0.1 or more is at 130 cm⁻¹ (88% Tm), and adds 0.18. The polar vibrations' mean frequency, weighted by what each adds and taken over inverse squares, is 230 cm⁻¹.", "The lowest optical vibration's kinetic energy is 81% Tm and 13% O, and the highest one's 100% O.", "Where the gap without exact exchange is narrow or closed, as it is here, HSE06's electronic permittivity can be far off.", "The structure's symmetry forbids piezoelectricity.", "For comparison, the crystal was relaxed again and calculated wholly in PBEsol, with a U of 2.4 eV on V. Its volume there is 1.2% smaller. Its gap on the k-mesh is then 1.41 eV. That gives a mean electronic permittivity of 5.65 and a static one of 19.1, with the lowest vibration at 70 cm⁻¹. That relaxation, and any run in PBEsol with phonons or Berry phases, count in this record's times, but not in its values."]}, "run_times": {"this_property": ["Our DFT code, r²SCAN+U finite-difference Γ-point phonons with their ground state (20 atoms, 96 k-points, spin-polarised): 21 min on 16 vCPUs (AMD EPYC).", "Our DFT code, r²SCAN+U single point with Berry-phase polarisation, 18 runs (20 atoms, 245 k-points, spin-polarised): 26 s to 2.0 min each on 16 vCPUs (AMD EPYC), summing to 25 min.", "Our DFT code, HSE06 single point (20 atoms, 36 k-points, spin-polarised): 6.9 min on 16 vCPUs (AMD EPYC).", "Our DFT code, HSE06 DFPT permittivity and Born charges with their ground state (20 atoms, 36 k-points, spin-polarised): 22 min on 32 vCPUs (AMD EPYC).", "Our DFT code, PBEsol+U single point, 4 runs (20 atoms, spin-polarised): from 13 s (24 k-points, light settings) to 34 s (54 k-points) on 4 vCPUs (AMD EPYC), summing to 97 s.", "Our DFT code, PBEsol+U single point (20 atoms, 200 k-points, spin-polarised): 26 s on 16 vCPUs (AMD EPYC).", "Our DFT code, PBEsol+U search for the lowest filling of the orbitals, 2 runs (20 atoms, 18 k-points, spin-polarised, light settings): 14 to 90 s each on 4 vCPUs (AMD EPYC).", "Our DFT code, PBEsol+U relaxation (20 atoms, 54 k-points, spin-polarised, 7 steps): 58 s on 16 vCPUs (AMD EPYC).", "Our DFT code, PBEsol+U single point with band energies, 3 runs (20 atoms, 200 k-points, spin-polarised): from 28 s (bands at 42 k-points) to 37 s (bands at 101 k-points) on 16 vCPUs (AMD EPYC), summing to 93 s.", "Our DFT code, PBEsol+U DFPT Γ-point phonons, permittivity and Born charges with their ground state (20 atoms, 96 k-points, 384-point k-mesh for the field's response in a reduced basis, spin-polarised): 32 min on 16 vCPUs (AMD EPYC).", "Together these used 35 vCPU-hours."]}}